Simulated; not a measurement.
{"formula": "MgFe2(PO4)2(OH)2·8H2O", "space_group": "P-1", "property": "refractive index and optical absorption", "method": {"name": "r²SCAN+U by independent particles, moved to HSE06's gap, without excitons, local fields, phonons or spin–orbit coupling", "program": "dft", "known_error": "We have no test on magnets, and in our tests on 54 other crystals with direct gaps over 1.2 eV, it missed the refractive index measured below the gap by 3% on average."}, "notes": ["In a magnet one shift for all transitions is crude, and those within an ion's own shell, which colour many such crystals, are missing.", "The onsets share the error of HSE06's gap. In our tests on 44 magnetic insulators of 3d metals, HSE06 missed the measured gap, mostly an edge of absorption, by 0.7 eV on average, and was usually too wide.", "The remaining notes are on the crystal's structure and ground state.", "In our tests on oxides, the gap in r²SCAN with a U missed measured ones by 0.5 eV on average, and was about as often too wide as too narrow.", "r²SCAN+U can choose the wrong magnetic order, or give one to a crystal that really has none."], "structure": {"cell": {"a": 5.361, "b": 7.236, "c": 10.196, "alpha": 73.61, "beta": 78.71, "gamma": 68.05}, "sites": [["Mg", "1a", 0, 0, 0], ["Fe", "1f", 0.5, 0, 0.5], ["Fe", "1g", 0, 0.5, 0.5], ["H", "2i", 0.0861, 0.5972, 0.0919], ["H", "2i", 0.0859, 0.3102, 0.3137], ["H", "2i", 0.179, 0.5072, 0.7315], ["H", "2i", 0.2212, 0.6173, 0.9416], ["H", "2i", 0.3586, 0.9603, 0.7971], ["H", "2i", 0.4233, 0.6491, 0.1859], ["H", "2i", 0.4745, 0.9856, 0.1196], ["H", "2i", 0.4774, 0.4276, 0.2749], ["H", "2i", 0.4848, 0.6735, 0.4833], ["P", "2i", 0.0911, 0.93, 0.327], ["O", "2i", 0.0001, 0.5386, 0.6994], ["O", "2i", 0.077, 0.6902, 0.0022], ["O", "2i", 0.1675, 0.7163, 0.4263], ["O", "2i", 0.1829, 0.9059, 0.1786], ["O", "2i", 0.216, 0.9564, 0.657], ["O", "2i", 0.241, 0.0541, 0.3611], ["O", "2i", 0.3668, 0.2988, 0.4922], ["O", "2i", 0.3669, 0.9747, 0.8885], ["O", "2i", 0.4415, 0.4895, 0.8003]], "relaxed_in": "r²SCAN+U (U = 2.5 eV on Fe)", "starting_structure": "a measured one from the Crystallography Open Database"}, "values": {"refractive_index_at_long_wavelengths": 1.62, "electronic_permittivity": 2.62, "refractive_index_at_589_nm": 1.64, "refractive_index_at_589_nm_by_polarisation": {"at 5° from c": 1.61, "at 18° from b": 1.65, "at 34° from a": 1.67}, "birefringence_at_long_wavelengths": 0.053, "birefringence_at_589_nm": 0.062, "abbe_number": 30, "onset_of_direct_absorption_at_1_per_μm_eV": 3.87, "onset_above_band_gap_eV": 0.03, "onset_of_direct_absorption_at_10_per_μm_eV": 4.43, "direct_absorption_at_589_nm_per_μm": 0, "efficiency_of_an_ideal_solar_cell_0.5_μm_thick_by_direct_absorption_percent": 0.1}, "measured": ["Measured: refractive index 1.637 (ushkovite, at 589 nm, triclinic)."], "ground_state": {"method": "r²SCAN+U", "program": "dft", "energy_above_hull_meV_per_atom": 0, "magnetic_order": "antiferromagnetic"}, "notes_on_the_results": {"notes": ["Every transition is moved up by 1.08 eV, which makes the least direct gap 3.84 eV, as in HSE06. That is also its band gap.", "The transition across r²SCAN+U's least direct gap is weak: its Kane energy 2|p|²/m is 0.02 eV, as a mean over polarisations. No transition at that point up to 3.0 eV higher has a mean Kane energy of 1 eV.", "Some polarisation reaches 1 per μm at 3.84 eV, and at 4.22 eV all of them do, a spread of 0.38 eV. The first polarisation lies at 27° from b and the last at 7° from c, 84° apart.", "Up to 11 eV, the mean ε₂, smoothed, has peaks of 0.99 at 4.6 eV, 1.1 at 5.6 eV and 0.71 at 6.8 eV."]}, "run_times": {"this_property": ["HSE06 single point with band energies (82 atoms, 12 k-points, bands at 6 k-points, spin-polarised): 95 s on 32 vCPUs (AMD EPYC).", "r²SCAN+U single point with independent-particle optics, 2 runs (82 atoms, 60 k-points, spin-polarised): 1.7 min (1 k-point for the optics, 130 empty bands) and 91 min (201 empty bands) on 16 vCPUs (AMD EPYC).", "Together these used 26 vCPU-hours."]}}